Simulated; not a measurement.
{"material": "amorphous Si₈₉Al₁₁ oxynitride with 56% N", "nominal_atomic_percent": {"Al": 4.37, "N": 33.77, "O": 26.54, "Si": 35.32}, "how_its_cells_were_made": "The learned potential PET-MAD-S 1.6 cooled 6 melts of about 102 atoms (starting temperature 3600 to 4200 K) at 79 to 91 K/ps, with its pressure corrected to DFT's, to 45% of their starting temperature, and then to 300 K in a few ps. VASP, in r²SCAN+rVV10 without spin, then relaxed each glass's atoms and volume at 0 K. Springs kept the hot anions from pairing. So fast a quench leaves more disorder than a real glass has, and the composition may really crystallise or unmix.", "cells": 6, "density": {"method": "The volume that VASP's r²SCAN+rVV10 gave after the learned potential's quench.", "known_error": "It was 4% from the measured density (root mean square) in 45 oxide glasses and dense films.", "g_per_cm3": 2.86}, "thermal_conductivity": {"method": "Calculated by the harmonic theory of Allen and Feldman, in r²SCAN+rVV10 without spin, by our plane-wave PAW DFT code. That relaxed each cell's atoms again at its volume, to 0.003 eV/Å, and found its force constants by perturbation theory, at 500 eV and Γ. They were interpolated to 4×4×4 wavevectors, with the long-ranged forces of the Born charges. A mode's diffusivity sums its couplings to the others by the heat flux, and we gave that sum's delta function a Gaussian's standard deviation of 1.6 to 1.7 meV, which is four spacings of the lower half of the modes. The modes have Bose–Einstein statistics, and the structure is frozen at every temperature. Anharmonicity, the long free paths of sound waves, any electrons' heat and a film's interfaces are left out.", "known_error": "It usually reads low, and it failed its check on films. For about 55 bulk oxide glasses at room temperature, it gave a median 0.8 of the measured value, and 0.65 to 1.1 for eight in ten. About a quarter of those were measured as diffusivities, which we multiplied by our own heat capacities. For 19 oxide and nitride films the median was 0.8 too, but that range was 0.5 to 1.6, and it predicted the changes between one laboratory's films no better than assuming none. In–Zn and In–Ga–Zn oxides read 0.45 to 0.75, and no oxide of Hf or Zr could be checked. Other temperatures are nearly unchecked, and the cold values can be much lower still, as Si₃N₄'s was at 100 K.", "numerical_tests": "In tests on three to fourteen oxide cells each, other k-points, a higher cutoff or HSE06 moved the value at 300 K by under 2%. Twice the atoms moved Al₂O₃'s by 2%, and SiO₂'s by −1 ± 8%. VASP's force constants, with our own sum, agreed within 3% in two cells.", "cautions": ["Some of these results are doubtful; see the notes after them."], "at_300_k_w_per_m_k": 1.23, "its_standard_error_over_the_cells": 0.01, "by_cell_at_300_k_w_per_m_k": {"1": 1.18, "2": 1.23, "3": 1.23, "4": 1.22, "5": 1.25, "6": 1.28}, "thermal_diffusivity_at_300_k_mm2_per_s": 0.608, "by_temperature_w_per_m_k": {"100 K": 0.474, "150 K": 0.748, "200 K": 0.956, "250 K": 1.11, "300 K": 1.23, "400 K": 1.39, "500 K": 1.49, "600 K": 1.55}, "notes_on_the_results": {"cautions": ["In cells 1, 2, 3, 5 and 6, halving or doubling the Gaussian changes the value at 100 K by 10 to 14%."]}}, "minimum_thermal_conductivity": {"method": "Cahill and Pohl's formula, for comparison, with the speeds of sound from Voigt's averages of VASP's r²SCAN+rVV10 elastic constants. For those a learned potential proposed how the ions follow a strain.", "known_error": "For about 75 oxides and nitrides, the value at 300 K was a median 1.0 times the measured one, and 0.7 to 1.6 for eight in ten. Such cells' Young's moduli average about a fifth under the measured ones, so the speeds are probably a tenth low.", "longitudinal_and_transverse_speeds_km_per_s": [8.68, 5.02], "at_300_k_w_per_m_k": 1.5, "at_high_temperature_w_per_m_k": 2.0}, "thermodynamics": {"method": "Our harmonic sums over the same r²SCAN+rVV10 modes of our DFT code, at constant volume.", "known_error": "They weren't checked against measurements. They leave out anharmonicity, expansion, the glass transition and the configurational entropy.", "heat_capacity_j_per_g_k": {"100 K": 0.192, "150 K": 0.345, "200 K": 0.484, "250 K": 0.605, "300 K": 0.708, "400 K": 0.862, "500 K": 0.965, "600 K": 1.03}, "vibrational_entropy_at_300_k_j_per_k_and_mole_of_atoms": 11.3, "zero_point_energy_mev_per_atom": 108.0}, "vibrations": {"method": "Our sums over the same harmonic r²SCAN+rVV10 modes and Allen–Feldman diffusivities of our DFT code, with the cells pooled. A participation ratio is 1 where all atoms share a mode's energy equally.", "known_error": "They weren't checked against measurements. In four cells of various glasses, VASP's wavenumbers agreed within about 5 cm⁻¹ (root mean square). So small a cell describes the lowest band poorly, and overstates a localised mode's participation ratio.", "columns": ["per cent of the modes", "their mean diffusivity in mm²/s", "per cent of the conductivity at 300 K", "their mean participation ratio at Γ", "per cent of the infrared intensity at Γ, by the Born charges of every cell"], "by_wavenumber_per_cm": {"0 to 100": [1.7, 1.738, 8.3, 0.24, 0.1], "100 to 200": [8.9, 0.879, 21.6, 0.46, 0.6], "200 to 300": [12.1, 0.733, 22.7, 0.47, 1.3], "300 to 400": [13.5, 0.632, 19.6, 0.49, 3.4], "400 to 500": [12.0, 0.506, 12.2, 0.47, 7.7], "500 to 600": [7.7, 0.439, 5.6, 0.42, 5.3], "600 to 700": [7.8, 0.375, 4.0, 0.35, 5.6], "700 to 800": [8.1, 0.251, 2.2, 0.31, 10.7], "800 to 900": [8.2, 0.198, 1.4, 0.22, 23.8], "900 to 1000": [7.7, 0.21, 1.0, 0.19, 20.2], "1000 to 1100": [6.7, 0.259, 0.8, 0.2, 13.3], "1100 to 1200": [4.4, 0.255, 0.4, 0.13, 6.1], "1200 to 1300": [1.2, 0.122, 0.0, 0.05, 1.7], "1300 to 1400": [0.1, 0.056, 0.0, 0.02, 0.2], "1400 to 1500": [0.1, 0.039, 0.0, 0.02, 0.2]}}, "dielectric_response": {"method": "Perturbation theory in r²SCAN+rVV10 by our DFT code, on a shifted 2×2×2 mesh, with the ions' part from the harmonic modes at Γ. One soft mode can dominate that part in a cell, so these are medians over every cell.", "known_error": "These weren't themselves checked against measurements. In 356 oxide cells both constants were a median 2% above those of a method in VASP, whose static constant erred by about 25% against measured oxides. That one was 1.6 to 1.8 times too high for five of nine films with much La or Zr, and only 0.4 to 0.6 of the four highest measured constants, those of Nb₂O₅, SrTa₂O₆, LaLuO₃ and a bismuth borate.", "electronic_dielectric_constant": 3.31, "static_dielectric_constant": 7.3, "mean_born_charges_e": {"Al": 2.77, "N": -2.26, "O": -1.91, "Si": 3.25}}, "run_times": ["r²SCAN+rVV10 relaxation, perturbation theory with a field and Allen–Feldman sums in our DFT code, 6 runs (101 to 103 atoms): 326 to 433 s each on 16 vCPUs (AMD EPYC)."]}